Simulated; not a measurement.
{"formula": "Ba4Zn3F14", "space_group": "P-62m", "property": "band gap under pressure", "method": {"name": "r²SCAN, from cells of slightly less and more volume with the shape and atoms relaxed, at 0 K", "program": "dft", "known_error": "In our tests of r²SCAN on nine mostly stiff crystals without moments, the gap's dE/d ln V was on average 1.0 eV from the measured one and its dE/dP 7 meV per GPa, though a soft crystal's error per GPa can be many times that."}, "notes": ["The remaining notes are on the crystal's structure and ground state.", "The gap of a halide in r²SCAN is typically 25 to 35% too narrow, by our tests."], "structure": {"cell": {"a": 7.09, "c": 7.428}, "sites": [["Ba", "2c", "1/3", "2/3", 0], ["Ba", "2e", 0, 0, 0.2431], ["Zn", "3g", 0.4729, 0, 0.5], ["F", "2d", "1/3", "2/3", 0.5], ["F", "3f", 0.73, 0, 0], ["F", "3g", 0.7503, 0, 0.5], ["F", "6i", 0.3947, 0, 0.2477]], "relaxed_in": "r²SCAN", "starting_structure": "a guess, made by putting other elements into another crystal's structure, and relaxing or resizing it with learned potentials"}, "values": {"gap_slope_with_pressure_meV_per_GPa": 35.2, "gap_slope_with_log_volume_eV": -2.47, "least_direct_gap_slope_with_log_volume_eV": -2.55, "hydrostatic_bulk_modulus_GPa": 70.4}, "ground_state": {"method": "r²SCAN", "program": "dft", "energy_above_hull_meV_per_atom": 16, "band_gap_eV": 5.71, "magnetic_order": "none"}, "notes_on_the_results": {"notes": ["With 2% less and more volume (steps of 0.02 in ln V), and the shape and atoms relaxed, the pressure changes by +1.48 and −1.34 GPa, which is a bulk modulus of 70.4 GPa. Each 1% of volume changes a by 0.33% and c by 0.35%.", "The r²SCAN gap changes by +50 meV when squeezed and by −49 meV when stretched, so dE/d ln V is −2.47 eV and dE/dP is 35.2 meV per GPa.", "The least direct gap changes by +51 meV when squeezed and by −51 meV when stretched, so its dE/d ln V is −2.55 eV and its dE/dP is 36.2 meV per GPa."]}, "run_times": {"this_property": ["r²SCAN relaxation in a fixed cell, 5 runs (21 atoms, 135 k-points): from 13 s (1 step) to 28 s (5 steps) on 16 vCPUs (AMD EPYC), summing to 94 s.", "r²SCAN single point with band energies, 3 runs (21 atoms, 48 k-points, bands at 19 k-points): 22 to 26 s each on 4 vCPUs (AMD EPYC), summing to 73 s.", "Together these used 30 vCPU-minutes."]}}